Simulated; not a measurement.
{"step": "Al(C2H5)3* → Al(C2H5)2* + C2H5*", "face": "NiAl(100)", "about": "Part of a network of reactions for the thermal atomic layer deposition of NiAl on itself. The slab was cut from the crystal at rev-vdW-DF2's lattice (a = 2.881 Å), and is 8.6 Å thick, with its lowest 57% of atoms held and Al outermost. In rev-vdW-DF2 its surface energy is 26% above that of the lowest face that was tried, (110), at chemical potentials midway between those of the film's equilibria with its two neighbouring solids. In rev-vdW-DF2's tests of this slab with Cl, CO and an adatom, a finer k-mesh than the energies' moved an energy of adsorption by up to 0.02 eV (1.4%), a wider cell (where the site was the same) by 0.007 eV (0.4%), and more held layers by 0.03 eV (1.9%), where the percentages are of those energies' mean size.", "method": "Plane-wave PAW DFT in our DFT code. rev-vdW-DF2 made the structures and vibrations, from starts that learned potentials proposed, and r²SCAN+rVV10, optB88-vdW and RPBE are single points on those structures. optB88-vdW is close kin to rev-vdW-DF2, so their agreement shows little, and RPBE has no dispersion, so it binds large fragments too weakly. A star marks what is adsorbed. Each fragment is alone in its cell on a clean face, where a film that grows is crowded and rough. Energies are electronic, with no zero-point energy unless they say so. The slab is Al48Ni36, with its lowest 48 atoms held, in a cell of 1.00 nm² by 27.5 Å, with a dipole correction. Its k-mesh is 2×2 shifted for structures and 3×3 shifted for energies, which are extrapolated from a Gaussian smearing of 0.2 eV. Each energy had a search for lower electronic states. rev-vdW-DF2's also tested for a magnet, and the other methods have spin only where it found one. Wavenumbers are with the slab held still, so by the reduced mass the stretch of a bond to one of its atoms is too low, by up to about half where that atom is much the lighter. Reactants and products are each at their lowest found, and apart, from runs that aren't among those timed here. For a metal complex that any cycle doses, a whole silane, H2, O2, O3 and N2O, that is only among the forms in which it lands from the gas. Free molecules and solids were relaxed in rev-vdW-DF2 too, in cells and meshes of their own, and each method has one cutoff for them and the slab. Atoms count as bonded within 1.22 times the sum of their covalent radii plus 0.1 Å, and hollows of different stacking aren't told apart.", "search": "The learned potential PET-MAD began 18 scans and 40 guesses with the bonds half made, and refined the lowest, which it also tried at 24 other places. Another learned potential climbed from 32 copies of the lowest tops. DFT tried 5 of the lowest paths, and a lower one may exist. Moves between sites and conformers are taken to be faster than the step. One calculator jumped between all these structures, which is the likely cause of any warning on its trajectory's energy.", "known_errors": ["Against 15 barriers of small molecules on Ru, Rh, Ir and NiAl, derived from measurements (three are those of functionals that match molecular beams, one of them RPBE), the mean absolute error was 0.41 eV (46% of the mean size) in rev-vdW-DF2, 0.50 (55%) in r²SCAN+rVV10, 0.35 (39%) in optB88-vdW and 0.16 (18%) in RPBE. On average rev-vdW-DF2 put the 7 from the gas 0.56 eV (77%) too low, the 5 splittings on the surface 0.29 eV (31%) too low and the 3 recombinations 0.28 eV (22%) too high. In rev-vdW-DF2, 29 differences between them of over 0.2 eV (0.87 on average) were 58% off, and 86% had the right sign. So rev-vdW-DF2 missed our pass mark (0.2 eV and 25%, with differences under 50% off and 85% right in sign). RPBE met it. Trends between faces are barely tested. No measured case had a halogen, a precursor or a large ligand, or was on Mo or a silicide.", "In all 26 whole reactions that were checked against tabulated enthalpies (of metal halides, carbonyls and RuO₄), all four methods put the way from the gaseous precursor to the film too far uphill, by a mean 1.6 to 1.9 eV a molecule (47% to 57% of the mean size). Their spread doesn't show this error, and how it's shared among the steps is unknown.", "A random 162 steps were searched again on PET-MAD alone, about three times as hard and from another seed. In rev-vdW-DF2 its top was over 0.1 eV lower (about 14% of a typical barrier) in 24, and that much higher in 11. Only 10 of the lower ones were converged saddles that lead to the products, and those were at most 0.5 eV lower.", "As a test of the program alone, VASP made r²SCAN+rVV10 single points on the same structures for 1099 steps of smaller fragments without spin. Its barriers differed from our DFT code's by a mean 0.004 eV (0.6% of their mean size), and by at most 0.03."], "outcome": "On the lowest proposed path DFT found no saddle, and its start relaxed straight to the products. The top is no stationary point: DFT relaxed it with its reacting coordinates held where PET-MAD's path was highest, and with springs on any other bond within the adsorbate that was about to part.", "reaction_energy_eV": {"rev-vdW-DF2": -1.06, "r²SCAN+rVV10": -1.05, "optB88-vdW": -1.06, "RPBE": -1.25, "range": "0.20 eV, 18% of their mean size (0.01 eV without RPBE)", "signs": "agree"}, "in_rev-vdW-DF2": {"apart": {"Al(C2H5)3*": "Al to 3 Al; C to 1 Al (×2); H to 1 Al", "Al(C2H5)2*": "Al to 4 Al; C to 1 Al", "C2H5*": "C to 1 Al"}, "along_the_path": {"top": {"eV_against_the_top_on_the_structures_mesh": 0.0, "parting_Al1–C2_Å": 2.91, "bonded": "Al to 4 Al; C to 1 Al (×2)"}, "after": {"eV_against_the_top_on_the_structures_mesh": -1.31, "parting_Al1–C2_Å": 4.65, "bonded": "Al to 4 Al; C to 1 Al (×2)"}}, "at_the_top": {"bonds_to_the_slab_Å": {"Al1–Al(s)": [2.58, 2.77, 2.85, 3.1], "C2–Al(s)": [2.05], "C9–Al(s)": [2.17]}, "own_bonds_Å": {"C2–C5": 1.53, "Al1–C9": 2.3, "C9–C12": 1.53, "Al1–C16": 1.99, "C16–C19": 1.54}, "bader_charge_e": "not given, as its basins were doubtful", "work_function_eV": {"clean": 4.22, "with_it": 3.89}, "largest_move_of_a_slab_atom_Å": 0.23, "wavenumbers_cm-1": "24 60 71 73 77 89 100 113 138 156 170 188 206 229 233 238 258 299 337 416 467 552 575 610 862 884 898 924 929 956 972 985 987 1149 1157 1172 1180 1186 1211 1345 1346 1357 1363 1377 1394 1401 1430 1432 1438 1440 1453 2765 2823 2855 2877 2912 2916 2917 2928 2953 2963 2968 2969 2970 2985 3002", "structure_Å": "Al1 0.00 0.00 2.03; C2 -2.85 -0.58 2.22; H3 -2.01 -0.87 2.88; H4 -3.52 -1.46 2.28; C5 -3.54 0.64 2.83; H6 -4.52 0.84 2.36; H7 -3.74 0.51 3.91; H8 -2.94 1.56 2.71; C9 0.25 -2.27 2.30; H10 0.98 -1.73 2.94; H11 0.96 -3.01 1.87; C12 -0.75 -3.03 3.18; H13 -1.14 -2.39 3.99; H14 -0.27 -3.90 3.66; H15 -1.62 -3.40 2.61; C16 0.02 0.58 3.93; H17 -0.59 -0.10 4.56; H18 -0.48 1.56 3.98; C19 1.45 0.68 4.49; H20 2.05 1.40 3.91; H21 1.98 -0.28 4.46; H22 1.46 1.02 5.54; Al(s) -2.45 -0.52 0.21; Al(s) 0.00 -2.14 0.14; Al(s) -0.79 1.77 0.05; Al(s) 1.66 0.23 0.06"}}, "notes": ["Past the top further bonds part, to give Al(C2H5)* + 2 C2H5*, so the path doesn't end at the equation's products, and any backward rate follows only from detailed balance.", "In rev-vdW-DF2, r²SCAN+rVV10, optB88-vdW, RPBE the top lies below the reactants or the products, so the barrier is at least the rise to the higher of those."], "doubts": ["Some of these results are doubtful; see the notes after them."], "notes_on_the_results": {"doubts": ["On PET-MAD the molecule broke as it landed in 26 of 112 tries, so it probably also has a faster way to split than this one."]}, "run_times": ["a search for a fragment's poses with the learned potential PET-MAD (106 atoms): 1,703 s on 16 vCPUs (AMD EPYC).", "a search for a step's saddles with the learned potential PET-MAD (106 atoms): 2,261 s on 16 vCPUs (Intel Xeon).", "rev-vdW-DF2 search for a saddle and its ends in our DFT code, with the learned potential PET-MAD choosing the steps, 2 runs (106 atoms): 1,238 to 1,407 s each on 16 vCPUs (Intel Xeon).", "rev-vdW-DF2 relaxation of a slab in our DFT code (84 atoms): 53 s on 16 vCPUs (Intel Xeon).", "rev-vdW-DF2 single point on a slab in our DFT code, with a search for lower electronic states, 3 runs (84 to 106 atoms): 37 to 432 s each on 16 vCPUs (AMD EPYC, Intel Xeon).", "r²SCAN+rVV10 single point on a slab in our DFT code, with a search for lower electronic states, 2 runs (84 to 106 atoms): 114 to 130 s each on 16 vCPUs (AMD EPYC).", "optB88-vdW single point on a slab in our DFT code, with a search for lower electronic states, 2 runs (84 to 106 atoms): 48 to 73 s each on 16 vCPUs (AMD EPYC, Intel Xeon).", "RPBE single point on a slab in our DFT code, with a search for lower electronic states, 2 runs (84 to 106 atoms): 44 to 68 s each on 16 vCPUs (Intel Xeon).", "searches for saddles and their ends with a learned potential, and not DFT (106 atoms): 62 s on one shared H100.", "rev-vdW-DF2 force constants of an adsorbate by finite differences in our DFT code, 4 runs (106 atoms): 577 to 953 s each on 16 vCPUs (AMD EPYC, Intel Xeon)."]}